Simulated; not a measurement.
{"formula": "CdSb2S3Br2", "space_group": "C2/m", "property": "effective masses", "method": {"name": "r²SCAN+rVV10 without spin–orbit coupling or phonons, as the bare bands' conductivity masses, averaged over each edge's carriers at 300 K", "program": "The DFT code and BoltzTraP2 26.3.1", "known_error": "In our tests against HSE06 with spin–orbit coupling, r²SCAN's mean masses were 8% off for the electrons of 12 semiconductors and 13% off for the holes of nine, which were mostly too light."}, "notes": ["A carrier's mass is the harmonic mean over directions.", "The distance to the next band is the least at one k-point, among the states within 0.1 eV of the edge.", "Spin–orbit coupling on its heavy atoms can change the masses markedly.", "Coordinates of k are in the reciprocal axes of the conventional cell.", "The remaining notes are on the crystal's structure and ground state.", "The gap in r²SCAN+rVV10 is typically 20 to 30% too narrow, by our tests."], "values": {"electron_mass_mₑ": 0.41, "electron_masses_by_direction_mₑ": {"along b": 0.16, "normal to the bc plane": 1.2, "along c": 4.0}, "electron_mass_within_layers_mₑ": 0.29, "electron_density_of_states_mass_mₑ": 0.93, "effective_density_of_conduction_states_at_300_K_per_cm3": 2.2e+19, "conduction_bottom_at": "zone-boundary point k = (1, 0, 0)", "distance_to_the_next_conduction_band_eV": 0.3, "hole_mass_mₑ": 2.2, "hole_masses_by_direction_mₑ": {"along b": 1.3, "at 12° from a": 2.4, "at 12° from the normal to the ab plane": 6.1}, "hole_mass_within_layers_mₑ": 1.7, "hole_density_of_states_mass_mₑ": 3.2, "effective_density_of_valence_states_at_300_K_per_cm3": 1.4e+20, "valence_top_at": "zone-boundary point k = (0, 0, 0.5)", "distance_to_the_next_valence_band_eV": 0.06}, "structure": {"cell": {"a": 20.582, "b": 3.902, "c": 12.102, "beta": 119.48}, "sites": [["Cd", "4i", 0.1477, 0, 0.4405], ["Sb", "4i", 0.2058, 0, 0.0905], ["Sb", "4i", 0.452, 0, 0.212], ["S", "4i", 0.0332, 0, 0.2111], ["S", "4i", 0.1824, 0, 0.871], ["S", "4i", 0.3961, 0, 0.9778], ["Br", "4i", 0.289, 0, 0.6528], ["Br", "4i", 0.3985, 0, 0.4586]], "relaxed_in": "r²SCAN+rVV10", "starting_structure": "a calculated one from the Open Quantum Materials Database"}, "ground_state": {"method": "r²SCAN+rVV10", "program": "dft", "energy_above_hull_meV_per_atom": 6, "magnetic_order": "none"}, "run_times": {"this_property": ["r²SCAN+rVV10 single point with band energies, 6 runs (16 atoms, 24 k-points): from 10 s (bands at 43 k-points) to 50 s (bands at 320 k-points) on 16 vCPUs (Intel Xeon), summing to 3.2 min.", "r²SCAN+rVV10 single point with band energies (16 atoms, 24 k-points, bands at 1 k-point): 17 s on 4 vCPUs (Intel Xeon).", "BoltzTraP2, band interpolation and Boltzmann transport (16 atoms, 6 bands, 770 irreducible k-points): 25 s on 4 vCPUs (AMD EPYC).", "Together these used 54 vCPU-minutes."]}}